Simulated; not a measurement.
{"formula": "CaRhIn4", "space_group": "Pmma", "property": "surface energy and work function", "of": {"face": "(1 0 1)", "termination": "half a plane of In, with Ca at 0.84 Å beneath it as cut"}, "method": {"name": "r²SCAN on a slab", "program": "dft", "known_error": "In our r²SCAN tests, work functions were 0.2 eV too low on average and up to 0.7 (37 faces of 16 crystals), and five elements' mean surface energies within 21% of measurement; compounds' are untested."}, "notes": ["The surface stress is rough: in our test on one face of a metal, it went from 0.8 to 1.9 N/m with the mesh and the thickness.", "The cut leaves half of one plane on each side, and a face that ends in a whole plane can have very different values.", "The cut breaks 22.5 Ca–In (3.28 to 3.69 Å), 14.3 In–In (3.01 to 3.31 Å) and 2.0 Rh–In (2.60 Å) bonds per nm², for the two new faces together.", "The slab is bare and stoichiometric. A learned potential (PET-OMat) chose its cut and starting positions, from which r²SCAN relaxed it. A reconstruction may have been missed, and no other thickness was tried."], "structure": {"cell": {"a": 8.681, "b": 4.263, "c": 7.468}, "sites": [["Ca", "2e", 0.25, 0, 0.3992], ["Rh", "2e", 0.25, 0, 0.8073], ["In", "2a", 0, 0, 0], ["In", "2f", 0.25, 0.5, 0.0655], ["In", "4j", 0.0654, 0.5, 0.6863]], "relaxed_in": "r²SCAN", "starting_structure": "a calculated one from the Materials Project", "slab": {"atoms": 48, "thickness_A": 11.3, "surface_cell": {"a": 8.53, "b": 11.45, "gamma": 90.0}}}, "values": {"surface_energy_J_per_m2": 0.89, "work_function_eV": 3.87, "tensile_surface_stress_averaged_over_directions_N_per_m": 0.7, "outer_atoms_move_out_from_slab_middle_A": {"In": -0.03}}, "ground_state": {"method": "r²SCAN", "program": "dft", "energy_above_hull_meV_per_atom": 0, "magnetic_order": "none"}, "notes_on_the_results": {"notes": ["Another cut of this face gives 0.91 J/m², as the mean of its two sides."]}, "run_times": {"this_property": ["The learned potential PET-OMat, first guess at the structure, which DFT may not use (12 atoms): 9 s on 4 vCPUs (AMD EPYC).", "The learned potential PET-OMat, screening and relaxations of candidate slabs, 4 runs (at most 112 atoms): from 49 s (1 face) to 3.0 min (13 faces) on 16 vCPUs, summing to 5.7 min.", "r²SCAN relaxation in a fixed cell, 5 runs (cell with vacuum): from 34 s (24 atoms, 45 k-points, 5 steps) to 2.0 min (48 atoms, 20 k-points, 6 steps) on 16 vCPUs (AMD EPYC), summing to 7.3 min.", "r²SCAN single point, 10 runs: from 18 s (12 atoms, 819 k-points) to 1.8 min (48 atoms, 52 k-points, cell with vacuum) on 16 vCPUs (AMD EPYC), summing to 9.5 min.", "Together these used 6.0 vCPU-hours.", "These runs were for 5 cuts of its faces together."]}}